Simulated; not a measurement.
{"property": "capture of carriers at a defect's level", "host": "SiGe, ordered as zinc blende (the real alloy is random)", "formula": "SiGe", "space_group": "F-43m", "defect": "Sn on a site of Ge next to an interstitial H", "symbol": "Sn_Ge–H_i", "level": "(+1/0)", "method": "Every value is calculated by DFT, and not measured, in our plane-wave PAW DFT code. Each is under its method's name: the screened hybrid HSE06; DD-r²SCAN, which is r²SCAN with a share of 1/ε∞ = 0.081 of unscreened exact exchange; the middle-range hybrid HISS; or plain r²SCAN, whose gap is too narrow. The cell has 216 sites, on r²SCAN's lattice, with a shifted 2×2×2 k-mesh and smooth cutoffs centred on 480 eV (HSE06 and HISS) and 510 eV (DD-r²SCAN and r²SCAN). The defect's runs and the band edges take large frozen cores for Ge. Each charge's start came from a search of many sites, shapes and spins in r²SCAN and HSE06, on an earlier build. HSE06 relaxed those starts. To find two states that a downhill path joins, one charge's structure is then given the other charge and relaxed. Each method relaxed both states at those spins, and followed each along the line through the minima, with closed shells kept unpolarised. Lower electronic states were searched for at both minima's structures, and not at the other points. The points take a looser SCF tolerance than the default, which moved a test's energy by under 0.2 meV. Where the carrier leaves its orbital on the defect, the difference of the two curves is extended as a straight line. Levels have Kumagai and Oba's correction (Phys. Rev. B 89, 195205), and count from that method's own band edges. Cross-sections follow Alkauskas, Yan and Van de Walle (Phys. Rev. B 90, 075202), on each method's anharmonic curves. All take HSE06's electron–phonon coupling with the bands within 26 meV of the edge, uncorrected for the cell's charge, and a point charge's Sommerfeld factor at HSE06's harmonic mean mass. That analysis is by our own code. There is no spin–orbit coupling, dispersion term, vibrational entropy or narrowing of the gap by vibrations.", "lab_check": {"result": "This kind missed most of the marks that were set before it was compared with measurements. Only its levels passed. The figures are HSE06's, mostly for Si, Ge and GaN, and no gate oxide or silicon nitride was checked.", "levels": "Passed in HSE06 and DD-r²SCAN, and missed in the other two. 55 of 57 were found, and missed by 0.13 eV on average (10% of the gap), and by up to 0.67. DD-r²SCAN's missed by 0.13, HISS's by 0.18 and r²SCAN's by 0.28. Differences within a host missed by 0.14 eV, which is 90% of their mean size, though those over 0.2 eV had the right sign in 93% of pairs. The only three in oxides (Ga₂O₃ and ZnO) were all about 0.4 eV too shallow (34 to 71% of their depth). HSE06's gaps of GaN and AlN are 8% too narrow, and the other hybrids' 5 to 16% too wide. Oxides' gaps may be further off.", "relaxation_energies": "Missed. 20 were too large by 0.17 eV on average (53% of the measured mean), as an offset and not a factor, and the other hybrids' were larger still. In GaN about 0.07 eV of that comes from how the measured ones are defined. Changes within a host were good to 28%, and those over 0.1 eV had the right sign in 96% of pairs. Ten phonon energies were 37% too low, largely as they leave out the ions beyond the cell.", "light": "Missed. All 16 energies were too low, by 0.45 eV on average (17%; DD-r²SCAN's missed by 12% and HISS's by 11%) and by up to 1.3 in ZnO, though changes over 0.2 eV within a host all had the right sign. Ten widths in GaN were within 11% on average, but their order was unreliable.", "cross_sections": "Missed badly. 30 of 44 got a value. The 16 that release under three times their relaxation energy were off by a median factor of 10, and by up to 10⁵. The other 14 were off by a median factor of about 6,000, and by up to 10¹⁰ or more, nearly all too low, as were all 7 at attractive centres.", "barriers": "Missed. The cross-sections' own had a value for only 11, which missed by 0.02 eV on average, or as much as their size. Of the 16 classical barriers on the curves, 8 were under 0.1 eV, and the rest were 0.12 to 2.3 eV. So a high barrier or a small cross-section here doesn't show that the real capture is slow."}, "known_error": "A random sample, of 69 levels of 25 defects, was repeated in HSE06 in a cell about twice as large, at one k-point. In gaps over 2 eV the levels moved by 0.3% of the gap on average, the relaxation energies by 1.5% of their mean and the barriers by 5% of theirs. In narrower gaps those were 1.3%, 7% and 27%, the last mostly in a few cases. Cross-sections typically moved under twofold, but at worst by over 10⁵ (in Ge). By the later, fuller set of those repeats, about one in nine distances between the minima, and one in seven Huang–Rhys factors, moved by 10% or more. Searching 26 crossings in all coordinates changed their barriers by about 20% of their mean, and lowered 5 by over 0.1 eV. In a small cell, VASP's HSE06 repeated 172 sums of the two relaxation energies to 0.3% of their mean in the wider gaps, and to 0.5% in the narrower. In one more it ended in another electronic state, and was 55% higher. A barrier that rests on an extended curve is rough. Searching 61 defects again, with three times the random moves, found a lower state at 7 of their 183 stable charges (4%).", "definitions": "Q is the mass-weighted distance along the straight line from the higher charge's minimum (x = 0) to the lower's (x = 1). A charge's relaxation energy is its energy at the other's structure above its own minimum. Its phonon energy is from the cell's curvature along Q about that minimum, and its Huang–Rhys factor counts the phonons in its relaxation. A barrier on the curves is the least classical energy at which the two states meet, with the carrier at its band's edge. Tunnelling or a crossing off the line can make a real activation energy far lower, and a repulsive centre's field adds to it. Marcus's is (released − λ)²/4λ, for the mean relaxation energy λ, where the two are within twofold. A capture is inverted if it releases more than the final charge's relaxation energy. Light's energies are vertical ones, between the level and that band's edge. They're given where they lie in the gap and both charges keep the carrier on the defect, and don't show that it glows. A width is at half height, for a Gaussian. It takes one vibration along the line for all those in the cell, and so is narrower than they would give wherever soft and stiff ones both take part. A cross-section is for direct capture by many phonons alone, into one final structure, and is the coefficient over √(3kT/m), with the density-of-states mass. It leaves out capture through excited or hydrogen-like states, other vibrations, Auger capture and light, so a real one can be far larger. The carrier is taken to be in its band, though many oxides trap holes by themselves. A host's atom between the sites, with an empty site beside it, has sometimes just swung aside by about 1 Å, with its bonds whole. A small v is a vacancy.", "notes_with_values_in_HSE06_unless_they_name_another_method": ["Some of these results are doubtful; see the notes after them."], "band_gap_eV": {"HSE06": 1.09, "DD-r²SCAN": 1.1, "HISS": 1.35, "r²SCAN": 0.77}, "level_above_valence_band_eV": {"HSE06": 0.97, "DD-r²SCAN": 0.94, "HISS": 1.21, "r²SCAN": 0.72}, "distance_between_the_minima_u½Å": {"HSE06": 2.5, "DD-r²SCAN": 1.88, "HISS": 2.32, "r²SCAN": 1.11}, "longest_move_of_an_atom_Å": {"HSE06": 0.28, "DD-r²SCAN": 0.17, "HISS": 0.2, "r²SCAN": 0.19}, "states": [{"charge": 1, "net_spin_μB": 0, "structure_in_HSE06": "One Sn lies 0.50 Å from a 4-fold site of Ge, with 1 H at 1.85 Å and 3 Si at 2.51 to 2.52 Å. One H lies between the sites, with 1 Si at 1.52 Å and 1 Sn at 1.85 Å. Those two atoms are 1.85 Å apart.", "relaxation_energy_eV": {"HSE06": 0.11, "DD-r²SCAN": 0.08, "HISS": 0.13, "r²SCAN": 0.03}, "phonon_energy_meV": {"HSE06": 12, "DD-r²SCAN": 14, "HISS": 15, "r²SCAN": 14}, "Huang_Rhys_factor": {"HSE06": 9.0, "DD-r²SCAN": 5.7, "HISS": 8.6, "r²SCAN": 2.4}}, {"charge": 0, "net_spin_μB": 1, "structure_in_HSE06": "One Sn lies 0.72 Å from a 4-fold site of Ge, with 1 H at 1.99 Å and 3 Si at 2.49 Å. One H lies between the sites, with 1 Si at 1.51 Å. Those two atoms are 1.99 Å apart.", "relaxation_energy_eV": {"HSE06": 0.07, "DD-r²SCAN": 0.05, "HISS": 0.07, "r²SCAN": 0.03}, "phonon_energy_meV": {"HSE06": 10, "DD-r²SCAN": 11, "HISS": 10, "r²SCAN": 15}, "Huang_Rhys_factor": {"HSE06": 6.3, "DD-r²SCAN": 4.3, "HISS": 6.7, "r²SCAN": 1.9}}], "electron_capture": {"reaction": "Sn_Ge–H_i(+1) + e⁻ → Sn_Ge–H_i(0)", "centre": "attractive", "energy_released_eV": {"HSE06": 0.12, "DD-r²SCAN": 0.16, "HISS": 0.14, "r²SCAN": 0.06}, "barrier_rests_on_an_extended_curve_in": "HSE06, DD-r²SCAN, HISS and r²SCAN", "barrier_on_the_curves_eV": {"HSE06": 0.02, "DD-r²SCAN": 0.14, "HISS": 0.05, "r²SCAN": 0.01}, "Marcus's_barrier_eV": {"HSE06": 0.0, "DD-r²SCAN": 0.04, "HISS": 0.0, "r²SCAN": 0.01}, "emitted_light_eV": {"HSE06": 0.05, "DD-r²SCAN": 0.11, "HISS": 0.07}, "its_width_at_0_K_eV": {"DD-r²SCAN": 0.04, "HISS": 0.05}, "absorbed_light_that_frees_the_carrier_eV": {"HSE06": 0.23, "DD-r²SCAN": 0.24, "HISS": 0.27, "r²SCAN": 0.09}, "doubts_on_the_cross_section": "With the coupling at Sn_Ge–H_i(+1) instead, HSE06 gives 3.3e-14 cm². A value over 1.3e-13 cm² passes what s-wave scattering allows at 300 K, so it only shows that the capture is very fast.", "direct_multiphonon_cross_section_at_300_K_cm²": {"HSE06": 1.1e-12, "DD-r²SCAN": 4.4e-14, "r²SCAN": 4.8e-13}, "its_range_among_the_hybrids_in_decades": 1.4, "in_HSE06": {"coupling_eV_per_u½Å": 0.038, "coupling_taken_at": "Sn_Ge–H_i(0)", "Sommerfeld_factor_at_300_K": 6.7, "coefficient_at_300_K_cm³_per_s": 2.3e-05, "cross_section_cm²": {"150 K": 1.5e-12, "450 K": 8.2e-13}, "its_activation_energy_near_300_K_eV": -0.02}}, "hole_capture": {"reaction": "Sn_Ge–H_i(0) + h⁺ → Sn_Ge–H_i(+1)", "centre": "neutral", "energy_released_eV": {"HSE06": 0.97, "DD-r²SCAN": 0.94, "HISS": 1.21, "r²SCAN": 0.72}, "barrier_rests_on_an_extended_curve_in": "HSE06, DD-r²SCAN and HISS", "barrier_on_the_curves_eV": {"HSE06": "1.8 to over 2.5, by where the extension begins", "DD-r²SCAN": 1.71, "HISS": 1.36, "r²SCAN": "over 2.5"}, "Marcus's_barrier_eV": {"HSE06": 2.25, "DD-r²SCAN": "over 2.5", "HISS": "over 2.5", "r²SCAN": "over 2.5"}, "emitted_light_eV": {"HSE06": 0.87, "DD-r²SCAN": 0.86, "HISS": 1.08, "r²SCAN": 0.68}, "its_width_at_0_K_eV": {"HSE06": 0.09, "DD-r²SCAN": 0.09, "HISS": 0.11, "r²SCAN": 0.06}, "absorbed_light_that_frees_the_carrier_eV": {"HSE06": 1.04, "DD-r²SCAN": 0.99, "HISS": 1.28, "r²SCAN": 0.74}, "direct_multiphonon_cross_section_at_300_K_cm²": {"DD-r²SCAN": "under 1e-24", "r²SCAN": "under 1e-24"}, "in_HSE06": {"coupling_eV_per_u½Å": 0.0009, "coupling_taken_at": "Sn_Ge–H_i(+1)", "Sommerfeld_factor_at_300_K": 1.0}}, "agreement_between_methods": {"the_level_lies": {"in the gap's upper half": "HSE06, DD-r²SCAN, HISS and r²SCAN"}, "the_lower_barrier_on_the_curves_is": {"the electron's": "DD-r²SCAN, HISS and r²SCAN"}, "the_electron's_capture_is": {"inverted": "HSE06, DD-r²SCAN, HISS and r²SCAN"}, "the_hole's_capture_is": {"inverted": "HSE06, DD-r²SCAN, HISS and r²SCAN"}, "range_of_λ_among_the_hybrids_as_percent_of_its_mean": 42}, "atoms_in_HSE06": {"orbital_that_takes_the_carrier": "By Löwdin's projections at x = 0.5 and one k-point, which can make like atoms differ, it has 30% on Sn1 (mostly p) and 8% on Si1 (mostly p), and 16% on the half of the atoms that is furthest from the defect.", "bonds_and_near_distances_that_change_most_Å_from_+1_to_0": ["Sn1–H1 1.851 → 1.987", "Si4–Sn1 2.524 → 2.494", "Si3–Sn1 2.514 → 2.494", "Si2–Sn1 2.514 → 2.494", "Ge3–Si5 2.401 → 2.381", "Si1–H1 1.524 → 1.506"], "columns": "atom | place at x = 0, in Å from the defect's middle | move to x = 1, in Å | moments at x = 0 and 1, in μB", "nearest_atoms": ["H1 | 0.65 -0.47 -0.47 | -0.26 -0.08 -0.09 | 0.00 0.01", "Sn1 | -0.65 0.47 0.47 | -0.11 0.13 0.13 | 0.00 0.25", "Si1 | 1.30 -1.44 -1.44 | -0.04 0.02 0.02 | 0.00 0.07", "Si2 | -1.87 1.71 -1.34 | 0.00 0.00 0.01 | 0.00 0.02", "Si3 | -1.87 -1.34 1.71 | 0.00 0.00 0.00 | 0.00 0.02", "Si4 | 1.16 1.72 1.72 | 0.03 -0.01 -0.01 | 0.00 0.02", "Ge1 | 2.51 -2.67 0.20 | -0.02 0.02 -0.01 | 0.00 0.01", "Ge2 | 2.51 0.20 -2.67 | -0.02 -0.01 0.02 | 0.00 0.01", "Ge3 | -0.38 -2.63 -2.64 | 0.03 -0.02 -0.02 | 0.00 0.01", "Si5 | 1.05 -4.00 -4.00 | 0.00 -0.02 -0.02 | 0.00 0.01"]}, "curves_in_HSE06": {"columns": "x | Q in u½Å | the cell's energy in eV above its own minimum, of Sn_Ge–H_i(+1) | of Sn_Ge–H_i(0). Brackets mark a point that the curve leaves out, as one charge's electrons are changing their state there or before it, and a dash one that wasn't obtained.", "points": ["-4.27 | -10.66 | 2.127 | –", "-3.20 | -8.00 | 1.156 | –", "-2.13 | -5.33 | 0.505 | –", "-1.07 | -2.67 | 0.125 | (0.243)", "0.00 | 0.00 | 0.000 | 0.066", "0.25 | 0.62 | 0.007 | 0.039", "0.50 | 1.25 | 0.027 | 0.018", "0.75 | 1.87 | 0.061 | 0.005", "1.00 | 2.50 | 0.109 | 0.000", "2.07 | 5.16 | 0.475 | 0.113", "3.13 | 7.83 | 1.149 | 0.541", "4.20 | 10.49 | (2.179) | 1.388", "5.21 | 13.01 | (3.476) | 2.596"]}, "host_crystal": {"primitive_cell_Å": ["2.7734 -2.7734 0.0000", "-2.7734 0.0000 -2.7734", "2.7734 2.7734 0.0000"], "supercell_matrix": [[3, 6, 3], [3, 0, 3], [3, 0, -3]], "nearest_image_Å": 16.6, "means_over_directions_in_HSE06": {"optical_permittivity": 12.37, "static_permittivity": 12.4}, "masses_of_one_band_and_valley_in_HSE06": {"electron": {"density_of_states": 0.33, "harmonic_mean": 0.26}, "hole": {"density_of_states": 0.46, "harmonic_mean": 0.16}}}, "notes_on_the_results": {"notes_with_values_in_HSE06_unless_they_name_another_method": ["This Sn_Ge–H_i(0) lies 0.42 eV above the lowest that was found at that charge, and so is metastable. The level between the two charges' lowest states is at 0.56 eV from the valence band's edge.", "Sn_Ge–H_i(0) is never the lowest charge (a negative U), by at least 0.10 eV: +1 and -1 are equal at 0.46 eV from the valence band's edge.", "In HSE06 the range of the hole's barrier includes an extension from a point at which two orbitals seem to mix, which tends to be too high.", "In HISS an atom ended over 0.25 Å from its start, so the values are for another structure than HSE06's."]}, "run_times": ["HSE06 relaxation and search for lower electronic states in our DFT code, 4 runs (217 atoms): 44 to 70 s each on one H100.", "HSE06 in our DFT code: both charges' relaxations, the points of both curves, and the searches for lower electronic states (217 atoms): 512 s on one H100.", "HSE06 relaxation of the perfect supercell, and band edges in the primitive cell, in our DFT code (216 atoms): 21 s on one H200.", "HSE06 electron–phonon couplings with the band edges in our DFT code (217 atoms): 803 s on one H100.", "DD-r²SCAN in our DFT code: both charges' relaxations, the points of both curves, and the searches for lower electronic states (217 atoms): 778 s on one H100.", "DD-r²SCAN relaxation of the perfect supercell, and band edges in the primitive cell, in our DFT code (216 atoms): 23 s on one H200.", "HISS in our DFT code: both charges' relaxations, the points of both curves, and the searches for lower electronic states (217 atoms): 553 s on one H100.", "HISS relaxation of the perfect supercell, and band edges in the primitive cell, in our DFT code (216 atoms): 36 s on one H200.", "r²SCAN in our DFT code: both charges' relaxations, the points of both curves, and the searches for lower electronic states (217 atoms): 4,725 s on 32 vCPUs (Intel Xeon 6975P-C).", "r²SCAN relaxation of the perfect supercell, and band edges in the primitive cell, in our DFT code (216 atoms): 63 s on 32 vCPUs (AMD EPYC)."]}